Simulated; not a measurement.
{"formula": "Sc3SBr7", "space_group": "P3m1", "property": "relaxed structure and formation energy", "method": {"name": "r²SCAN+rVV10", "program": "dft", "known_error": "On layered crystals in our tests, it missed measured formation enthalpies by 0.08 eV per atom and volumes by 1.9% on average. Its competing phases and elements may have used any of our builds. Put on one zero, their energies agreed within 0.13 meV per atom in nine of ten, but about one magnetic run in fifty ended in another state."}, "notes": ["A learned potential took the relaxation's first steps, and DFT finished it. No distortion of lower symmetry was looked for, except any that an order of spins or orbitals brings, so the crystal may be unstable against one.", "The hull is built from a list of measured and predicted phases of these elements, in the same method. Most of those were relaxed by a learned potential and then loosely by DFT, which in a few left the potential's cell as it was.", "In our tests the cohesive energies of 22 transition metals missed by 0.4 eV per atom on average, and a compound carries its elements' errors in proportion.", "A label such as Br1 counts that element's sites, in the structure's order.", "Our list of phases has no other structure of this formula, so none was compared.", "The gap of a halide in r²SCAN+rVV10 is typically 25 to 35% too narrow, by our tests."], "structure": {"cell": {"a": 7.602, "c": 6.181}, "sites": [["Sc", "3d", 0.1591, 0.8409, 0], ["S", "1a", 0, 0, 0.2143], ["Br", "1b", "1/3", "2/3", 0.7441], ["Br", "3d", 0.4973, 0.5027, 0.2332], ["Br", "3d", 0.8356, 0.1644, 0.7447]], "relaxed_in": "r²SCAN+rVV10", "before_relaxation": {"source": "a calculated one, made by putting other elements into a structure from the Materials Project or the Crystallography Open Database and relaxing it with the learned potential PET-OMat", "space_group": "P3m1", "cell": {"a": 7.726, "c": 6.845}, "sites": [["Sc", "3d", 0.1585, 0.8415, 0], ["S", "1a", 0, 0, 0.1919], ["Br", "1b", "1/3", "2/3", 0.7665], ["Br", "3d", 0.4948, 0.5052, 0.2103], ["Br", "3d", 0.8374, 0.1626, 0.769]]}}, "values": {"formation_energy_eV_per_atom": -1.973, "energy_above_hull_meV_per_atom": 23, "cohesive_energy_eV_per_atom": 4.34, "band_gap_eV": 2.8, "gap_is_direct": false, "least_direct_gap_eV": 2.81, "density_g_per_cm3": 3.9, "volume_Å3_per_atom": 28.12, "magnetic_order": "none", "dimensions_of_bonding": 2, "is_polar": true, "nearest_neighbours_Å": {"Sc–S": 2.48, "Sc–Br": 2.65}, "neighbours": {"Sc": "1 S at 2.48 Å and 5 Br (2 at 2.65, 2 at 2.66 and 1 at 2.79 Å) [ScSBr₅ octahedron, angles 86 to 96°]", "S": "3 Sc at 2.48 Å", "Br1": "3 Sc at 2.79 Å", "Br2": "2 Sc at 2.66 Å (97° apart)", "Br3": "2 Sc at 2.65 Å (86° apart)"}, "shortest_distances_of_other_pairs_Å": {"Sc–Sc": 3.63}, "lowest_mixture_of_other_formulas": [{"formula": "ScBr3", "space_group": "R-3", "share_of_atoms": 0.727, "formation_energy_eV_per_atom": -1.954, "structure_is_by_analogy": true}, {"formula": "ScSBr", "space_group": "Pmmn", "share_of_atoms": 0.273, "formation_energy_eV_per_atom": -2.107, "structure_is_by_analogy": true}], "energy_above_that_mixture_meV_per_atom": 23}, "notes_on_the_results": {"notes": ["Through its 1 S and 5 Br, Sc shares edges with 4 Sc.", "The strongest bonds, judged by their lengths, form layers, and the shortest contact between those is Br–Br at 3.83 Å.", "The formation energy is relative to hcp Sc (ferromagnetic in r²SCAN+rVV10, unlike the real metal; the moments lower that metal by about 40 meV per Sc atom), orthorhombic S₈ and solid Br₂.", "No moments survive from a start with parallel spins.", "The band gap is indirect, from a point near k = (0.09, 0.07, 0) to A. The least direct gap lies at Γ. Here k is in the reciprocal axes of the conventional cell."]}, "run_times": {"relaxation_and_ground_state": ["r²SCAN+rVV10 single point (11 atoms, 36 k-points, spin-polarised): 23 s on 4 vCPUs (Intel Xeon).", "r²SCAN+rVV10 relaxation (11 atoms, 36 k-points, 6 steps): 30 s on 4 vCPUs (Intel Xeon).", "r²SCAN+rVV10 relaxation (11 atoms, 150 k-points, 2 steps): 8 s on 16 vCPUs (Intel Xeon).", "r²SCAN+rVV10 single point with band energies, 4 runs (11 atoms, 36 k-points): from 17 s (bands at 15 k-points) to 29 s (bands at 14 k-points) on 4 vCPUs (Intel Xeon), summing to 90 s.", "Together these used 12 vCPU-minutes."]}}